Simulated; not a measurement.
{"formula": "Hf5Ru4In", "space_group": "P4/mmm", "property": "Bader charges", "method": {"name": "r²SCAN, with Bader's analysis of the density", "program": "our DFT code", "known_error": "In our tests on over 100 crystals, our DFT code's and VASP's mean charges of an element differed by 0.01 e in the median, and by about 0.3 e at most, in perchlorates, where our DFT code's match a calculation with all the electrons."}, "notes": ["Sites are numbered by element in the order of the structure's list, and are given only where an element's atoms differ by 0.05 e or more.", "A Bader charge is not an oxidation state: in a salt it's usually smaller, and in an alloy it also counts how the atoms share the space.", "Our own script averages the atoms' charges, and gives any maximum of the density on a bond between two like atoms of a non-metal or metalloid to those atoms.", "Electrons between the atoms, as in an electride, count as an atom's unless the density has a maximum there.", "The values leave out spin–orbit coupling."], "values": {"mean_charges_e": {"Hf": 1.45, "Ru": -1.61, "In": -0.83}, "charges_of_unlike_sites_e": {"Hf1": 1.56, "Hf2": 1.56, "Hf3": 1.28, "Ru1": -1.57, "Ru2": -1.64}, "mean_basin_volumes_Å3": {"Hf": 13.9, "Ru": 20.9, "In": 26.1}}, "structure": {"cell": {"a": 3.194, "c": 17.582}, "sites": [["Hf", "1a", 0, 0, 0], ["Hf", "2g", 0, 0, 0.1855], ["Hf", "2g", 0, 0, 0.3716], ["Ru", "2h", 0.5, 0.5, 0.0923], ["Ru", "2h", 0.5, 0.5, 0.2782], ["In", "1d", 0.5, 0.5, 0.5]], "relaxed_in": "r²SCAN", "starting_structure": "a calculated one from the Alexandria database"}, "ground_state": {"method": "r²SCAN", "program": "our DFT code", "energy_above_hull_meV_per_atom": 45, "magnetic_order": "none"}, "run_times": {"this_property": ["Our DFT code, r²SCAN single point with Bader charges (10 atoms, 484 k-points): 57 s on 4 vCPUs (Intel Xeon)."]}}